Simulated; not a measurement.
{"material": "amorphous SiO₂/largely crystalline HfO₂ with an oxide layer of 75% Sc and 25% Ag", "family": "dipole layers between amorphous silica and largely crystalline hafnia", "design": {"dopant": "Sc", "codopant": "Ag", "share": 25}, "added_cations_1e14_per_cm2": {"Ag": 1.81, "Sc": 5.44}, "method": "Learned potentials made this structure. NEP89 quenched the two films, and PET-MAD relaxed them, and then, with every mass set to 25 u, melted the middle of the stack at 5000 K, held it at 3200 K for 4.5 ps, cooled it to 1400 K in 9 ps and then to 100 K, and relaxed it. r²SCAN at 500 eV (PAW, Γ point, dipole correction) then relaxed it for up to 12 steps, towards 0.12 eV/Å. Atoms tagged 0 stayed where the potentials put them, and those tagged 2 moved as one body. The undoped stacks' and crystalline oxides' values were calculated beforehand in the DFT code, with the same PAW files. A threshold shift is the vacuum step of a blank, which is the same stack with a layer of HfO₂, less this stack's.", "check_against_measurements": "This method missed its check: for six elements, differences between mean shifts were 0.32 V off, where 0.25 was allowed and predicting no change gives 0.44. That supports a large change's direction, and not its size. The other quantities are unchecked. No measured shift was compared for Ag. Measured with Sc alone, in other stacks: −0.05 V for a whole film of its oxide, with fixed charge taken out (Adachi et al., ECS Transactions 11(4), 157, 2007).", "limits": "There is no silicon channel, gate metal or fixed charge, and the layer was put at the interface by hand. The potentials have no explicit long-range electrostatics. PET-MAD's energies favour large dipoles more than r²SCAN's do, so it probably exaggerates differences between layers. The slab's free faces can set its gap. The melt's height is fixed by an assumed volume for each oxide, which the added thickness mostly repeats.", "note": "This is one small glass. Its step scatters from glass to glass by 0.6 to 1.2 V, depending on the layer, so only the mean of many is a prediction. A state's shares are as the DFT code divides it among the atoms, and another division would give other shares.", "zero_of_the_shifts": "The blank only adds HfO₂ to HfO₂, which should shift nothing, yet its vacuum step lies 0.26 ± 0.05 V from that of the stack with no layer, for an unknown cause. So the zero of these shifts is unsure by about that much, and those from the blank were mostly more negative than the measured ones.", "threshold_shift_of_all_cells_V": {"mean": -0.388, "standard_error": 0.074, "cells": 125, "mean_from_the_stack_with_no_layer": -0.122}, "r2SCAN": {"vacuum_step_hafnia_less_silica_eV": -1.147, "slab_gap_eV": 3.36, "highest_filled_state_shares": {"O": 0.52, "Si": 0.04, "Hf": 0.0, "Sc": 0.0, "Ag": 0.44}, "lowest_empty_state_shares": {"O": 0.38, "Si": 0.0, "Hf": 0.53, "Sc": 0.08, "Ag": 0.0}, "threshold_shift_V": -0.346, "largest_force_left_eV_per_angstrom": 0.112, "dopants": {"Ag": {"effective_coordination_number": 3.58, "oxygen_bond_angstrom": 2.374, "share_of_its_oxygens_on_Si": 0.82, "share_of_its_oxygens_on_Hf": 0.18}, "Sc": {"effective_coordination_number": 4.46, "oxygen_bond_angstrom": 2.038, "share_of_its_oxygens_on_Si": 0.29, "share_of_its_oxygens_on_Hf": 0.75}}, "Si_O_Si_bridges": 43, "oxygens_on_one_Si": 10, "O_O_bonds": 0}, "HSE06_on_that_structure": {"vacuum_step_hafnia_less_silica_eV": -1.261, "slab_gap_eV": 4.47}, "structure_from_the_learned_potentials": {"cell_angstrom": [10.5, 10.5, 29.0], "elements": "O Si Si O O Si Si O O Si O O Si O O O O O Si O O O O O O O O O Si O O Si O O O Si Si O O O Si O O O Si O O Si O O Si Si Si O Si O O O O Si O O Si Si Si O Si Si O O O O Hf Hf O Hf Hf O O O Hf Hf O O O O O O O O O O Hf O O O Hf Hf Hf O O O O O O Hf O Hf O O O O O O O O O Hf Hf Hf O O O Hf O O O Hf O O Hf Hf Hf O O Hf O O Hf O O Hf O Hf O O O Sc O O Sc Sc Ag Sc O O Sc Ag O O O Sc", "tags": "100010111110100100110000101010101110111100001000010111000110101000100110121112112212122212122221121221112221121211222221211111121211212222111122111111111111111111", "positions_angstrom": [[10.207, 0.016, 10.228], [2.773, 7.508, 6.266], [5.548, 6.995, 7.07], [3.584, 1.217, 8.011], [3.251, 0.408, 16.385], [3.217, 6.475, 8.776], [10.339, 5.062, 10.795], [5.473, 1.683, 16.507], [2.942, 0.362, 10.45], [5.414, 9.355, 13.461], [8.26, 2.327, 9.657], [2.497, 7.604, 7.865], [4.794, 0.308, 15.887], [8.548, 8.969, 6.108], [0.393, 4.509, 6.844], [10.167, 8.865, 12.376], [6.854, 7.806, 7.582], [10.115, 5.268, 9.207], [3.483, 1.55, 9.608], [4.166, 8.29, 13.538], [9.142, 8.653, 8.678], [6.147, 5.694, 6.308], [2.276, 0.732, 5.878], [8.913, 0.657, 7.645], [1.297, 4.478, 11.13], [10.33, 0.14, 5.501], [0.033, 0.852, 12.919], [8.212, 4.478, 7.552], [9.829, 10.415, 11.824], [4.796, 1.503, 5.728], [9.259, 4.028, 11.348], [2.027, 4.667, 6.798], [2.725, 6.283, 10.271], [7.518, 8.153, 11.203], [5.018, 2.119, 10.002], [0.05, 9.358, 9.099], [5.402, 3.663, 9.755], [4.912, 0.169, 14.284], [5.679, 9.833, 11.906], [1.893, 7.464, 12.649], [6.69, 4.342, 7.009], [7.545, 0.778, 5.384], [4.416, 7.71, 6.114], [2.776, 3.269, 6.388], [7.132, 9.704, 11.119], [5.593, 3.934, 8.151], [2.401, 5.958, 5.83], [9.656, 5.201, 7.66], [9.346, 6.672, 7.049], [8.236, 0.04, 12.008], [8.824, 0.057, 6.113], [2.65, 4.455, 10.232], [0.651, 7.768, 11.652], [0.871, 8.288, 10.104], [1.202, 10.078, 6.206], [2.55, 5.073, 8.286], [4.798, 6.534, 8.43], [10.137, 6.465, 11.614], [2.54, 2.916, 9.68], [6.364, 1.635, 6.142], [7.406, 2.601, 12.385], [6.475, 1.238, 7.724], [7.922, 3.187, 10.998], [3.366, 1.736, 6.495], [7.773, 1.135, 8.707], [0.888, 9.844, 7.796], [2.639, 7.954, 14.085], [8.456, 7.984, 7.374], [6.737, 3.186, 5.896], [6.725, 4.197, 10.534], [7.206, 10.43, 9.673], [1.851, 8.677, 5.612], [4.595, 3.844, 19.414], [4.579, 2.227, 23.19], [4.137, 4.668, 17.522], [9.95, 3.268, 16.807], [0.884, 8.538, 19.511], [2.828, 1.079, 23.614], [6.803, 8.721, 14.036], [6.864, 3.853, 15.24], [2.826, 10.145, 22.086], [6.331, 10.143, 22.084], [8.534, 4.654, 17.576], [4.578, 3.48, 21.608], [7.362, 5.669, 13.433], [6.33, 8.77, 23.555], [9.829, 8.77, 23.566], [8.089, 8.732, 21.603], [4.569, 0.032, 18.584], [2.826, 6.332, 23.615], [6.502, 10.045, 19.977], [4.578, 0.756, 21.799], [9.826, 4.89, 22.09], [8.078, 6.008, 21.795], [6.329, 1.078, 23.613], [0.704, 1.714, 18.681], [8.099, 8.424, 19.48], [4.578, 7.478, 23.186], [2.844, 6.289, 17.229], [1.07, 8.732, 21.603], [8.081, 3.482, 21.606], [6.349, 7.542, 19.439], [0.907, 4.387, 17.681], [6.313, 4.787, 19.976], [1.077, 0.759, 21.797], [2.825, 4.891, 22.093], [4.577, 6.005, 21.8], [1.287, 3.451, 19.49], [2.814, 4.791, 19.972], [6.33, 3.52, 23.561], [9.822, 9.891, 19.795], [8.08, 0.759, 21.794], [8.557, 1.975, 17.954], [9.787, 7.283, 19.998], [1.077, 3.481, 21.61], [2.824, 8.771, 23.554], [6.328, 6.33, 23.613], [8.08, 2.226, 23.188], [6.328, 4.892, 22.09], [7.983, 5.53, 15.468], [4.579, 8.73, 21.603], [3.123, 2.37, 19.118], [6.683, 6.774, 16.236], [6.442, 0.716, 18.186], [8.774, 7.528, 17.698], [9.714, 4.296, 15.201], [9.884, 4.408, 19.893], [8.08, 7.478, 23.186], [0.202, 1.508, 16.135], [9.824, 3.518, 23.564], [9.809, 0.294, 17.696], [2.609, 0.561, 18.283], [1.075, 7.479, 23.187], [8.875, 7.301, 14.852], [9.825, 6.326, 23.615], [9.828, 10.14, 22.088], [9.828, 1.075, 23.615], [1.076, 6.006, 21.799], [4.79, 8.719, 19.504], [5.904, 9.76, 16.519], [2.666, 9.675, 19.928], [7.69, 8.497, 16.104], [2.828, 3.521, 23.566], [1.077, 2.225, 23.192], [2.725, 6.862, 15.321], [6.126, 2.485, 19.061], [7.961, 9.852, 17.936], [9.911, 6.011, 18.441], [3.822, 7.624, 18.161], [4.262, 4.515, 10.533], [7.869, 3.638, 19.37], [8.141, 7.425, 12.954], [9.541, 2.783, 13.607], [0.393, 10.498, 14.749], [9.371, 9.85, 15.863], [4.51, 3.763, 14.158], [6.237, 3.998, 13.302], [3.526, 8.867, 10.907], [1.23, 6.946, 18.254], [1.068, 9.727, 17.847], [1.824, 9.229, 14.573], [5.056, 3.595, 15.941]]}, "structure_after_r2SCAN": {"cell_angstrom": [10.5, 10.5, 29.0], "elements": "O Si Si O O Si Si O O Si O O Si O O O O O Si O O O O O O O O O Si O O Si O O O Si Si O O O Si O O O Si O O Si O O Si Si Si O Si O O O O Si O O Si Si Si O Si Si O O O O Hf Hf O Hf Hf O O O Hf Hf O O O O O O O O O O Hf O O O Hf Hf Hf O O O O O O Hf O Hf O O O O O O O O O Hf Hf Hf O O O Hf O O O Hf O O Hf Hf Hf O O Hf O O Hf O O Hf O Hf O O O Sc O O Sc Sc Ag Sc O O Sc Ag O O O Sc", "tags": "100010111110100100110000101010101110111100001000010111000110101000100110121112112212122212122221121221112221121211222221211111121211212222111122111111111111111111", "positions_angstrom": [[10.238, 0.04, 10.188], [2.773, 7.508, 6.266], [5.548, 6.995, 7.07], [3.584, 1.217, 8.011], [3.244, 0.822, 16.049], [3.217, 6.475, 8.776], [10.352, 5.05, 10.792], [5.556, 1.892, 16.074], [2.969, 0.366, 10.45], [5.431, 9.404, 13.268], [8.251, 2.324, 9.664], [2.497, 7.604, 7.865], [4.789, 0.51, 15.594], [8.548, 8.969, 6.108], [0.393, 4.509, 6.844], [10.182, 8.877, 12.29], [6.854, 7.806, 7.582], [10.115, 5.268, 9.207], [3.502, 1.561, 9.608], [4.26, 8.26, 13.342], [9.142, 8.653, 8.678], [6.147, 5.694, 6.308], [2.276, 0.732, 5.878], [8.913, 0.657, 7.645], [1.308, 4.479, 11.153], [10.33, 0.14, 5.501], [0.1, 0.891, 12.823], [8.212, 4.478, 7.552], [9.862, 10.436, 11.78], [4.796, 1.503, 5.728], [9.265, 4.022, 11.341], [2.027, 4.667, 6.798], [2.76, 6.264, 10.279], [7.57, 8.176, 11.048], [5.041, 2.12, 9.992], [0.05, 9.358, 9.099], [5.407, 3.666, 9.748], [4.856, 0.227, 14.012], [5.684, 9.845, 11.714], [1.923, 7.478, 12.556], [6.69, 4.342, 7.009], [7.545, 0.778, 5.384], [4.416, 7.71, 6.114], [2.776, 3.269, 6.388], [7.169, 9.713, 11.032], [5.593, 3.934, 8.151], [2.401, 5.958, 5.83], [9.656, 5.201, 7.66], [9.346, 6.672, 7.049], [8.262, 0.066, 11.932], [8.824, 0.057, 6.113], [2.682, 4.458, 10.291], [0.671, 7.774, 11.591], [0.892, 8.276, 10.051], [1.202, 10.078, 6.206], [2.55, 5.073, 8.286], [4.798, 6.534, 8.43], [10.154, 6.473, 11.579], [2.578, 2.935, 9.697], [6.364, 1.635, 6.142], [7.316, 2.676, 12.361], [6.475, 1.238, 7.724], [7.92, 3.209, 10.986], [3.366, 1.736, 6.495], [7.773, 1.135, 8.707], [0.888, 9.844, 7.796], [2.732, 8.007, 13.919], [8.456, 7.984, 7.374], [6.737, 3.186, 5.896], [6.742, 4.235, 10.492], [7.222, 10.41, 9.596], [1.851, 8.677, 5.612], [4.685, 4.212, 19.076], [4.652, 2.668, 22.835], [4.174, 4.906, 17.196], [10.05, 3.616, 16.52], [0.945, 8.939, 19.172], [2.901, 1.519, 23.259], [6.862, 8.875, 13.827], [6.627, 4.156, 15.017], [2.899, 10.585, 21.731], [6.404, 10.583, 21.73], [8.606, 5.017, 17.273], [4.652, 3.92, 21.253], [7.333, 5.844, 13.206], [6.404, 9.211, 23.2], [9.902, 9.21, 23.211], [8.163, 9.172, 21.248], [4.597, 0.443, 18.235], [2.899, 6.772, 23.26], [6.565, 10.474, 19.62], [4.652, 1.196, 21.444], [9.899, 5.33, 21.736], [8.151, 6.448, 21.44], [6.403, 1.518, 23.258], [0.749, 2.139, 18.364], [8.141, 8.849, 19.166], [4.651, 7.918, 22.832], [2.831, 6.489, 17.079], [1.143, 9.172, 21.248], [8.154, 3.922, 21.251], [6.403, 7.959, 19.158], [1.05, 4.799, 17.331], [6.395, 5.168, 19.62], [1.151, 1.199, 21.442], [2.898, 5.331, 21.738], [4.65, 6.445, 21.445], [1.366, 3.856, 19.168], [2.886, 5.237, 19.584], [6.403, 3.96, 23.206], [9.879, 10.311, 19.438], [8.154, 1.199, 21.439], [8.621, 2.357, 17.603], [9.847, 7.711, 19.71], [1.15, 3.921, 21.256], [2.897, 9.211, 23.199], [6.401, 6.77, 23.258], [8.154, 2.666, 22.833], [6.401, 5.332, 21.735], [7.885, 5.72, 15.267], [4.652, 9.17, 21.248], [3.174, 2.756, 18.863], [6.706, 7.069, 16.048], [6.484, 1.087, 17.808], [8.803, 7.911, 17.448], [9.596, 4.454, 14.879], [9.962, 4.81, 19.552], [8.153, 7.918, 22.831], [0.294, 1.856, 15.859], [9.897, 3.958, 23.209], [9.843, 0.66, 17.376], [2.641, 0.98, 17.981], [1.148, 7.919, 22.832], [8.908, 7.439, 14.69], [9.898, 6.766, 23.26], [9.902, 10.58, 21.733], [9.901, 1.515, 23.26], [1.149, 6.447, 21.444], [4.832, 9.108, 19.143], [5.849, 9.949, 16.284], [2.716, 10.108, 19.591], [7.736, 8.743, 15.827], [2.901, 3.961, 23.211], [1.15, 2.665, 22.838], [2.785, 6.933, 15.155], [6.183, 2.874, 18.652], [7.993, 10.236, 17.561], [9.947, 6.427, 18.15], [3.802, 7.88, 17.994], [4.3, 4.5, 10.598], [7.936, 4.009, 19.025], [8.246, 7.512, 12.778], [9.274, 2.606, 13.633], [0.675, 10.708, 14.65], [9.523, 10.113, 15.583], [4.369, 3.945, 13.773], [6.116, 4.243, 13.016], [3.548, 8.85, 10.754], [1.222, 7.352, 17.944], [1.134, 10.128, 17.505], [2.017, 9.341, 14.376], [4.828, 3.751, 15.579]]}, "run_times": ["melt and quench of 2 cells with the learned potential PET-MAD, 64 runs (162 atoms): 1,986 to 4,595 s each on 4 vCPUs (AMD EPYC, Intel Xeon).", "r²SCAN relaxation, 125 runs (162 atoms): 136 to 668 s each on 16 vCPUs (AMD EPYC, Intel Xeon).", "HSE06 single point, 4 runs (162 atoms): 524 to 683 s each on 16 vCPUs (AMD EPYC)."]}